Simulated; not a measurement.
{"formula": "BiOF", "space_group": "Pnma", "property": "relaxed structure and formation energy", "method": {"name": "r²SCAN", "program": "dft", "known_error": "On oxides and halides in our tests, it missed measured formation enthalpies by 0.07 eV per atom and volumes by 1% on average. Its competing phases and elements may have used any of our builds. Put on one zero, their energies agreed within 0.13 meV per atom in nine of ten, but about one magnetic run in fifty ended in another state."}, "notes": ["A learned potential took the relaxation's first steps, and DFT finished it. No distortion of lower symmetry was looked for, except any that an order of spins or orbitals brings, so the crystal may be unstable against one.", "The values with spin–orbit coupling rest on a further run, with no atom moved. All the others leave it out. In our tests on four compounds of Pb, formation energies lay 0.12 eV per atom below measured enthalpies on average without the coupling, and 0.03 below with it.", "The hull is built from a list of measured and predicted phases of these elements, in the same method. Most of those were relaxed by a learned potential and then loosely by DFT, which in a few left the potential's cell as it was.", "Without spin–orbit coupling, which lowers free atoms of Tl, Pb, Bi and Po, the cohesive energy is too high.", "The formation energy is relative to rhombohedral Bi, O₂ molecules and F₂ molecules.", "With spin–orbit coupling a gap in r²SCAN is usually too narrow, so it needn't be nearer the real one than the gap without."], "caution": "Some of these results are doubtful; see the notes after them.", "structure": {"cell": {"a": 6.463, "b": 3.607, "c": 7.697}, "sites": [["Bi", "4c", 0.2039, 0.25, 0.0969], ["O", "4c", 0.0042, 0.25, 0.8647], ["F", "4c", 0.1456, 0.25, 0.414]], "relaxed_in": "r²SCAN", "before_relaxation": {"source": "a calculated one from the Materials Project", "space_group": "Pnma", "cell": {"a": 6.538, "b": 3.644, "c": 7.749}, "sites": [["Bi", "4c", 0.2033, 0.25, 0.0983], ["O", "4c", 0.0061, 0.25, 0.862], ["F", "4c", 0.1453, 0.25, 0.4172]]}}, "values": {"formation_energy_eV_per_atom": -1.908, "energy_above_hull_meV_per_atom": 38, "cohesive_energy_eV_per_atom": 3.91, "band_gap_eV": 3.67, "gap_is_direct": false, "least_direct_gap_eV": 3.76, "density_g_per_cm3": 9.03, "volume_Å3_per_atom": 14.95, "magnetic_order": "none", "formation_energy_with_spin_orbit_eV_per_atom": -1.748, "band_gap_with_spin_orbit_eV": 3.4, "least_direct_gap_with_spin_orbit_eV": 3.46, "dimensions_of_bonding": 3, "is_polar": false, "nearest_neighbours_Å": {"Bi–O": 2.2, "Bi–F": 2.47}, "neighbours": {"Bi": "3 O (1 at 2.20 and 2 at 2.27 Å) and 4 F (1 at 2.47, 2 at 2.49 and 1 at 2.86 Å)", "O": "3 Bi (1 at 2.20 and 2 at 2.27 Å)", "F": "4 Bi (1 at 2.47, 2 at 2.49 and 1 at 2.86 Å)"}, "shortest_distances_of_other_pairs_Å": {"Bi–Bi": 3.52}, "lowest_mixture_of_other_formulas": [{"formula": "Bi7O5F11", "space_group": "C2", "share_of_atoms": 0.697, "formation_energy_eV_per_atom": -2.198, "structure_is_from": "the Materials Project"}, {"formula": "Bi2O3", "space_group": "P2_1/c", "share_of_atoms": 0.303, "formation_energy_eV_per_atom": -1.284, "structure_is_from": "the Materials Project"}], "energy_above_that_mixture_meV_per_atom": 12}, "measured": ["Measured on BiOF (P4/nmm): band gap 3.4 eV.", "Measured on BiOF (P4/nmm): band gap 3.64 eV (optical gap).", "Measured on BiOF (P4/nmm): band gap 3.93 eV (powder, diffuse reflectance).", "Measured on BiOF (P4/nmm): band gap 3.6 eV (direct).", "Measured on BiOF (zavaritskite, P4/nmm): density 9 g/cm³ (measured specific gravity).", "Measured on BiOF (E0_1 type, P4/nmm): density 9.1 g/cm³.", "Measured on BiOF (zavaritskite, P4/nmm): density 9.21 g/cm³ (from X-ray cell).", "Measured on BiOF (P4/nmm): volume 14.57 Å³/atom (diffraction).", "Measured on BiOF (P4/nmm): volume 14.66 Å³/atom (diffraction)."], "notes_on_the_results": {"notes": ["Through its 3 O and 4 F, Bi shares edges with 6 Bi, and corners with 6 Bi.", "The crystal lies 38 meV per atom above another structure of this formula, one built by analogy with a form of ScOF, in space group Pbcm. That structure has a formation energy of −1.946 eV per atom and 14.7 Å³ per atom, and is listed with 12 atoms in its primitive cell. On its own mesh of k-points, that structure's gap is 3.7 eV in r²SCAN.", "Another structure of this formula, a measured one (COD 1008842) in space group P4/nmm, lies 36 meV per atom below the crystal.", "No moments survive from a start with parallel spins.", "The band gap is indirect, from the zone-boundary point k = (0.5, 0, 0.5) to Γ. The least direct gap lies at Γ. Here k is in the reciprocal axes of the conventional cell.", "Without spin–orbit coupling, a wide gap in r²SCAN of an oxide of Bi is typically within about 10% of the measured edge of absorption."]}, "run_times": {"relaxation_and_ground_state": ["The learned potential PET-MAD, first guess at the structure, which DFT may not use (12 atoms): 11 s on 4 vCPUs (AMD EPYC).", "r²SCAN single point, 3 runs (12 atoms): from 6 s (32 k-points) to 11 s (216 k-points) on 4 vCPUs (AMD EPYC), summing to 27 s.", "r²SCAN relaxation (12 atoms, 60 k-points, 5 steps): 11 s on 4 vCPUs (AMD EPYC).", "r²SCAN single point with band energies, 2 runs (12 atoms, 60 k-points): 6 s (bands at 8 k-points) and 16 s (bands at 82 k-points) on 4 vCPUs (AMD EPYC).", "r²SCAN+SOC single point with band energies, 2 runs (12 atoms, 32 k-points): 8 s (with a search for the band edges over many further k-points) and 9 s (bands at 13 k-points) on 16 vCPUs (AMD EPYC).", "Together these used 9.3 vCPU-minutes."]}}